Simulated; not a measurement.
{"formula": "TiSb2", "space_group": "I4/mcm", "property": "surface energy and work function", "of": {"face": "(1 0 0)", "termination": "Sb, with Ti at 1.02 Å beneath it as cut"}, "method": {"name": "r²SCAN on a slab", "program": "dft", "known_error": "In our r²SCAN tests, work functions were 0.2 eV too low on average and up to 0.7 (37 faces of 16 crystals), and five elements' mean surface energies within 21% of measurement; compounds' are untested."}, "notes": ["The surface stress is rough: in our test on one face of a metal, it went from 0.8 to 1.9 N/m with the mesh and the thickness.", "The cut breaks 20.6 Ti–Sb (2.93 Å) bonds per nm², besides 10.3 Sb–Sb (3.45 Å) contacts, for the two new faces together.", "The slab is bare and stoichiometric. A learned potential (PET-OMat) chose its cut and starting positions, from which r²SCAN relaxed it. A reconstruction may have been missed, and no other thickness was tried.", "The values leave out spin–orbit coupling."], "caution": "The crystal's structure or ground state is in some doubt; see the notes after the results.", "values": {"surface_energy_J_per_m2": 1.04, "work_function_eV": 4.94, "tensile_surface_stress_averaged_over_directions_N_per_m": 0.4, "outer_atoms_move_out_from_slab_middle_A": {"Sb": 0.07}}, "structure": {"cell": {"a": 6.695, "c": 5.804}, "sites": [["Ti", "4a", 0, 0, 0.25], ["Sb", "8h", 0.1518, 0.6518, 0]], "relaxed_in": "r²SCAN", "starting_structure": "a measured one from the Crystallography Open Database", "slab": {"atoms": 30, "thickness_A": 16.7, "surface_cell": {"a": 5.8, "b": 6.7, "gamma": 90.0}}}, "ground_state": {"method": "r²SCAN", "program": "dft", "energy_above_hull_meV_per_atom": 0, "magnetic_order": "none"}, "notes_on_the_results": {"notes": ["The remaining notes are on the crystal's structure and ground state.", "Learned potentials relaxed some other structures of this formula and put them higher, and DFT didn't calculate them, so one may still be lower."]}, "run_times": {"this_property": ["The learned potential PET-OMat, first guess at the structure, which DFT may not use (6 atoms): 7 s on 4 vCPUs (AMD EPYC).", "The learned potential PET-OMat, screening and relaxations of candidate slabs, 3 runs (at most 112 atoms): from 28 s (1 face) to 2.1 min (14 faces) on 16 vCPUs, summing to 3.1 min.", "r²SCAN relaxation in a fixed cell (18 atoms, 49 k-points, cell with vacuum, 7 steps): 2.8 min on 4 vCPUs (Intel Xeon Platinum 8488C).", "r²SCAN relaxation in a fixed cell, 3 runs (cell with vacuum): from 34 s (24 atoms, 49 k-points, 5 steps) to 54 s (36 atoms, 28 k-points, 6 steps) on 16 vCPUs, summing to 2.2 min.", "r²SCAN single point, 5 runs: from 17 s (18 atoms, 100 k-points, cell with vacuum) to 50 s (36 atoms, 60 k-points, cell with vacuum) on 16 vCPUs (AMD EPYC), summing to 2.9 min.", "r²SCAN single point, 3 runs (6 atoms): from 37 s (1,400 k-points) to 1.9 min (1,500 k-points) on 4 vCPUs, summing to 3.5 min.", "Together these used 2.6 vCPU-hours.", "These runs were for 4 cuts of its faces together."]}}